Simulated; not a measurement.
{"series": "added O (3/4 for each (1×1) cell), on bare fcc (100) faces of the class: metal", "what_changes": "the material, and with it the slab's cell and thickness", "about": "These values are gathered from the members' own records, and the series may have further members that aren't given here. A pair of members is compared in the methods that have both. The methods disagree on it if two put it in opposite orders, each by more than any stated margin, and it's otherwise too close to tell if one is within that margin. Signs are counted likewise. A percentage is null where the mean size is within the margin. Agreement between methods doesn't show that they're right.", "quantities": [{"quantity": "the mean energy of 1/2 O₂(g) → O(surface), in eV", "methods_and_checks": [{"for": ["bare Ag(100), at 9.0 per nm²", "bare Al(100), at 9.4 per nm²", "bare Au(100), at 8.9 per nm²", "bare Cu(100), at 11.8 per nm²", "bare Ir(100), at 10.2 per nm²", "bare Pd(100), at 9.9 per nm²", "bare Rh(100), at 10.5 per nm²"], "about": "r²SCAN+rVV10, on the lowest structures that a search on learned potentials and DFT's relaxations found. A mean or a change counts from the starting surface. RPBE and rev-vdW-DF2 are single points on the r²SCAN+rVV10 structures and lattice, and of those only rev-vdW-DF2 has dispersion. The cell keeps the untreated lattice, so a modified layer can be strained. Energies have no zero-point, thermal or spin–orbit terms, and none is a barrier. Against measurements, r²SCAN+rVV10 overbound atoms on metals by a mean 12% of their bonds (28% for halogens), where RPBE erred by 5%, and its shifts of levels were off by 38%. Both missed our marks."}, {"for": ["bare Ni(100), at 12.5 per nm²"], "about": "r²SCAN+rVV10, on the lowest structures that a search on learned potentials and DFT's relaxations found. A mean or a change counts from the starting surface. The cell keeps the untreated lattice, so a modified layer can be strained. Energies have no zero-point, thermal or spin–orbit terms, and none is a barrier. Against measurements, r²SCAN+rVV10 overbound atoms on metals by a mean 12% of their bonds (28% for halogens), where RPBE erred by 5%, and its shifts of levels were off by 38%. Both missed our marks."}], "members": [{"member": "bare Ag(100), at 9.0 per nm²", "note": "Back bonds broken in the cell: 44. Added atoms that lie beneath a neighbour: 8. Atoms other than H, N, O, S and halogens that lie over 1.2 Å from the starting places that they best match: 16 Ag (up to 2.0 Å). With so many moved, another matching of the atoms could give far fewer broken and new bonds. New bonds among the surface's own atoms: 8 Ag–Ag.", "r²SCAN+rVV10": -0.71, "RPBE": -0.18, "rev-vdW-DF2": -0.59}, {"member": "bare Al(100), at 9.4 per nm²", "note": "Back bonds broken in the cell: 34. Added atoms that lie beneath a neighbour: 1. Atoms other than H, N, O, S and halogens that lie over 1.2 Å from the starting places that they best match: 8 Al (up to 2.0 Å). With so many moved, another matching of the atoms could give far fewer broken and new bonds. New bonds among the surface's own atoms: 4 Al–Al.", "r²SCAN+rVV10": -4.94, "RPBE": -4.23, "rev-vdW-DF2": -4.81}, {"member": "bare Au(100), at 8.9 per nm²", "note": "Back bonds broken in the cell: 33. Added atoms that lie beneath a neighbour: 2. Atoms other than H, N, O, S and halogens that lie over 1.2 Å from the starting places that they best match: 8 Au (up to 2.0 Å). With so many moved, another matching of the atoms could give far fewer broken and new bonds. New bonds among the surface's own atoms: 3 Au–Au.", "r²SCAN+rVV10": -0.4, "RPBE": 0.06, "rev-vdW-DF2": -0.34}, {"member": "bare Cu(100), at 11.8 per nm²", "note": "Back bonds broken in the cell: 40. Added atoms that lie beneath a neighbour: 4.", "r²SCAN+rVV10": -1.73, "RPBE": -1.05, "rev-vdW-DF2": -1.54}, {"member": "bare Ir(100), at 10.2 per nm²", "note": "Back bonds broken in the cell: 8. Added atoms that lie beneath a neighbour: 0. Atoms other than H, N, O, S and halogens that lie over 1.2 Å from the starting places that they best match: 4 Ir (up to 1.4 Å). New bonds among the surface's own atoms: 4 Ir–Ir.", "r²SCAN+rVV10": -1.91, "RPBE": -1.36, "rev-vdW-DF2": -1.82}, {"member": "bare Ni(100), at 12.5 per nm²", "note": "Back bonds broken in the cell: 32. Added atoms that lie beneath a neighbour: 0. Atoms other than H, N, O, S and halogens that lie over 1.2 Å from the starting places that they best match: 12 Ni (up to 1.6 Å). With so many moved, another matching of the atoms could give far fewer broken and new bonds. New bonds among the surface's own atoms: 16 Ni–Ni. Its own record lists a doubt.", "r²SCAN+rVV10": -2.29, "RPBE": -1.48, "rev-vdW-DF2": -2.01}, {"member": "bare Pd(100), at 9.9 per nm²", "note": "Back bonds broken in the cell: 28. Added atoms that lie beneath a neighbour: 4. Atoms other than H, N, O, S and halogens that lie over 1.2 Å from the starting places that they best match: 8 Pd (up to 1.5 Å). With so many moved, another matching of the atoms could give far fewer broken and new bonds. New bonds among the surface's own atoms: 12 Pd–Pd. Its own record lists a doubt.", "r²SCAN+rVV10": -1.26, "RPBE": -0.68, "rev-vdW-DF2": -1.17}, {"member": "bare Rh(100), at 10.5 per nm²", "note": "Back bonds broken in the cell: 16. Added atoms that lie beneath a neighbour: 0. Atoms other than H, N, O, S and halogens that lie over 1.2 Å from the starting places that they best match: 8 Rh (up to 1.4 Å). With so many moved, another matching of the atoms could give far fewer broken and new bonds. New bonds among the surface's own atoms: 8 Rh–Rh. Its own record lists a doubt.", "r²SCAN+rVV10": -1.95, "RPBE": -1.33, "rev-vdW-DF2": -1.82}], "agreement": {"margin": 0.03, "all methods": {"on_each_member's_sign": {"agree": 7, "disagree": 1}, "on_each_pair's_order": {"agree": 27, "disagree": 0, "too_close_to_tell": 1}}, "RPBE against r²SCAN+rVV10": {"on_each_member's_sign": {"agree": 7, "disagree": 1}, "on_each_pair's_order": {"agree": 27, "disagree": 0, "too_close_to_tell": 1}, "mean_difference": 0.617, "mean_absolute_difference_as_percent_of_the_mean_size": 32.5, "mean_absolute_difference_in_changes_between_members_as_percent_of_their_mean_size": 9.0}, "rev-vdW-DF2 against r²SCAN+rVV10": {"on_each_member's_sign": {"agree": 8, "disagree": 0}, "on_each_pair's_order": {"agree": 27, "disagree": 0, "too_close_to_tell": 1}, "mean_difference": 0.136, "mean_absolute_difference_as_percent_of_the_mean_size": 7.2, "mean_absolute_difference_in_changes_between_members_as_percent_of_their_mean_size": 5.2}}}, {"quantity": "the change of the work function, in eV", "methods_and_checks": [{"for": ["bare Ag(100), at 9.0 per nm²", "bare Al(100), at 9.4 per nm²", "bare Au(100), at 8.9 per nm²", "bare Cu(100), at 11.8 per nm²", "bare Ir(100), at 10.2 per nm²", "bare Pd(100), at 9.9 per nm²", "bare Rh(100), at 10.5 per nm²"], "about": "r²SCAN+rVV10, on the lowest structures that a search on learned potentials and DFT's relaxations found. A mean or a change counts from the starting surface. RPBE and rev-vdW-DF2 are single points on the r²SCAN+rVV10 structures and lattice, and of those only rev-vdW-DF2 has dispersion. The cell keeps the untreated lattice, so a modified layer can be strained. Energies have no zero-point, thermal or spin–orbit terms, and none is a barrier. Against measurements, r²SCAN+rVV10 overbound atoms on metals by a mean 12% of their bonds (28% for halogens), where RPBE erred by 5%, and its shifts of levels were off by 38%. Both missed our marks. A rebuilt layer's shift of levels depends on the structure that its search ended in, which all the methods share. In 76 such layers a second search moved it by a mean 22% (0.24 eV) in r²SCAN+rVV10, and by up to 2 eV, with a change of sign. It moved 78 plain overlayers' shifts by a mean 4%, and seven of those by 0.05 to 0.5 eV."}, {"for": ["bare Ni(100), at 12.5 per nm²"], "about": "r²SCAN+rVV10, on the lowest structures that a search on learned potentials and DFT's relaxations found. A mean or a change counts from the starting surface. The cell keeps the untreated lattice, so a modified layer can be strained. Energies have no zero-point, thermal or spin–orbit terms, and none is a barrier. Against measurements, r²SCAN+rVV10 overbound atoms on metals by a mean 12% of their bonds (28% for halogens), where RPBE erred by 5%, and its shifts of levels were off by 38%. Both missed our marks. A rebuilt layer's shift of levels depends on the structure that its search ended in, which all the methods share. In 76 such layers a second search moved it by a mean 22% (0.24 eV) in r²SCAN+rVV10, and by up to 2 eV, with a change of sign. It moved 78 plain overlayers' shifts by a mean 4%, and seven of those by 0.05 to 0.5 eV."}], "members": [{"member": "bare Ag(100), at 9.0 per nm²", "r²SCAN+rVV10": 1.13, "RPBE": 1.07, "rev-vdW-DF2": 1.05}, {"member": "bare Al(100), at 9.4 per nm²", "r²SCAN+rVV10": -0.6, "RPBE": -0.57, "rev-vdW-DF2": -0.45}, {"member": "bare Au(100), at 8.9 per nm²", "r²SCAN+rVV10": 0.77, "RPBE": 0.69, "rev-vdW-DF2": 0.65}, {"member": "bare Cu(100), at 11.8 per nm²", "r²SCAN+rVV10": 0.5, "RPBE": 0.42, "rev-vdW-DF2": 0.48}, {"member": "bare Ir(100), at 10.2 per nm²", "r²SCAN+rVV10": 0.82, "RPBE": 0.76, "rev-vdW-DF2": 0.77}, {"member": "bare Ni(100), at 12.5 per nm²", "note": "Its own record lists a doubt.", "r²SCAN+rVV10": 0.8, "RPBE": 0.61, "rev-vdW-DF2": 0.66}, {"member": "bare Pd(100), at 9.9 per nm²", "note": "Its own record lists a doubt.", "r²SCAN+rVV10": 0.88, "RPBE": 0.71, "rev-vdW-DF2": 0.69}, {"member": "bare Rh(100), at 10.5 per nm²", "note": "Its own record lists a doubt.", "r²SCAN+rVV10": 1.05, "RPBE": 0.93, "rev-vdW-DF2": 0.91}], "agreement": {"margin": 0.03, "RPBE against r²SCAN+rVV10": {"on_each_member's_sign": {"agree": 8, "disagree": 0}, "on_each_pair's_order": {"agree": 24, "disagree": 1, "too_close_to_tell": 3}, "mean_difference": -0.0912, "mean_absolute_difference_as_percent_of_the_mean_size": 12.1, "mean_absolute_difference_in_changes_between_members_as_percent_of_their_mean_size": 14.9}, "rev-vdW-DF2 against r²SCAN+rVV10": {"on_each_member's_sign": {"agree": 8, "disagree": 0}, "on_each_pair's_order": {"agree": 24, "disagree": 1, "too_close_to_tell": 3}, "mean_difference": -0.0737, "mean_absolute_difference_as_percent_of_the_mean_size": 13.6, "mean_absolute_difference_in_changes_between_members_as_percent_of_their_mean_size": 21.6}}}]}